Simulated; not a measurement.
{"formula": "Ac2MgNpS6", "space_group": "P2_1/c", "property": "Bader charges", "method": {"name": "r²SCAN+rVV10, with Bader's analysis of the density", "program": "our DFT code", "known_error": "In our tests on over 100 crystals, our DFT code's and VASP's mean charges of an element differed by 0.01 e in the median, and by about 0.3 e at most, in perchlorates, where our DFT code's match a calculation with all the electrons."}, "notes": ["A Bader charge is not an oxidation state: in a salt it's usually smaller, and in an alloy it also counts how the atoms share the space.", "Our own script averages the atoms' charges, and gives any maximum of the density on a bond between two like atoms of a non-metal or metalloid to those atoms.", "The values leave out spin–orbit coupling.", "The remaining notes are on the crystal's structure and ground state.", "A partly filled 5f shell has several states in r²SCAN, and a calculation can end in one that is up to 0.1 eV per atom above the lowest, with another gap and another ranking of the magnetic orders.", "The ground state's moments on neptunium are the spins alone, without the orbital moments that spin–orbit coupling brings. The real moments on neptunium, and their order, may be quite different, or they may vanish.", "r²SCAN puts the filled 5f levels of neptunium too high and the empty ones too low, so the real gap may be much wider than r²SCAN's.", "With spin–orbit coupling a gap in r²SCAN+rVV10 is usually too narrow, so it needn't be nearer the real one than the gap without.", "r²SCAN+rVV10 can choose the wrong magnetic order, or give one to a crystal that really has none."], "structure": {"cell": {"a": 6.796, "b": 7.411, "c": 11.899, "beta": 123.79}, "sites": [["Mg", "2a", 0, 0, 0], ["Ac", "4e", 0.2191, 0.0866, 0.7485], ["Np", "2d", 0.5, 0, 0.5], ["S", "4e", 0.1258, 0.1933, 0.4448], ["S", "4e", 0.2575, 0.6891, 0.4453], ["S", "4e", 0.3538, 0.03, 0.2431]], "relaxed_in": "r²SCAN+rVV10", "starting_structure": "a calculated one from the Alexandria database"}, "values": {"mean_charges_e": {"Mg": 1.71, "Ac": 2.11, "Np": 2.01, "S": -1.32}, "mean_basin_volumes_Å3": {"Mg": 5.7, "Ac": 24.4, "Np": 18.4, "S": 29.3}}, "ground_state": {"method": "r²SCAN+rVV10", "program": "our DFT code", "energy_above_hull_meV_per_atom": 52, "magnetic_order": "ferromagnetic"}, "run_times": {"this_property": ["Our DFT code, r²SCAN+rVV10 single point with Bader charges (20 atoms, 96 k-points, spin-polarised): 3.6 min on 16 vCPUs (Intel Xeon)."]}}